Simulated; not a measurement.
{"formula": "SmYBr3", "space_group": "C2/m", "property": "refractive index and optical absorption", "method": {"name": "r²SCAN+rVV10 by independent particles, moved to HSE06's gap, without excitons, local fields, phonons or spin–orbit coupling", "program": "our DFT code", "known_error": "We have no test with 4f electrons held in the core, and in our tests on 54 other crystals with direct gaps over 1.2 eV, it missed the refractive index measured below the gap by 3% on average."}, "notes": ["The 4f electrons of Sm are held in the core, so every transition from or to them is missing, and the real crystal can absorb light below these onsets.", "The onsets share the error of HSE06's gap. In our tests on six semiconductors with 4f electrons in the core, HSE06's gap was narrower than the measured one, mostly an edge of absorption, by 0.35 eV on average and by up to 0.6.", "Coordinates of k are in the reciprocal axes of the conventional cell.", "The remaining notes are on the crystal's structure and ground state.", "Sm is calculated as trivalent, with its 4f electrons held in the core, so their moment and levels are left out. Its PAW file is pslibrary's, regenerated with an added f projector that was set by agreement with VASP.", "Sm's empty 4f level may really lie below the conduction band, and narrow the gap. Sm is really divalent in salts such as its diiodide, but is held trivalent here. This crystal's salt-forming anions can't take three electrons from each Sm, so it may really hold Sm²⁺, with another gap, volume and energy, or lie above a mixture that does."], "caution": "The crystal's structure or ground state is in some doubt; see the notes after the results.", "values": {"refractive_index_at_long_wavelengths": 2.76, "electronic_permittivity": 7.59, "refractive_index_at_589_nm": 2.39, "refractive_index_at_589_nm_by_polarisation": {"perpendicular to the bc plane": 2.02, "along c": 2.47, "along b": 2.73}, "birefringence_at_long_wavelengths": 0.284, "birefringence_at_589_nm": 0.713, "abbe_number": null, "onset_of_direct_absorption_at_1_per_μm_eV": 1.27, "onset_above_band_gap_eV": 0.17, "onset_of_direct_absorption_at_10_per_μm_eV": 1.39, "direct_absorption_at_589_nm_per_μm": 20, "efficiency_of_an_ideal_solar_cell_0.5_μm_thick_by_direct_absorption_percent": 27.7}, "structure": {"cell": {"a": 16.291, "b": 3.937, "c": 10.785, "beta": 119.04}, "sites": [["Sm", "4i", 0.1362, 0, 0.2887], ["Y", "4i", 0.4174, 0, 0.0484], ["Br", "4i", 0.0498, 0, 0.7357], ["Br", "4i", 0.2269, 0, 0.1159], ["Br", "4i", 0.3437, 0, 0.4869]], "relaxed_in": "r²SCAN+rVV10", "starting_structure": "a calculated one from the Alexandria database"}, "ground_state": {"method": "r²SCAN+rVV10", "program": "our DFT code", "energy_above_hull_meV_per_atom": 0, "magnetic_order_without_4f_moments": "none"}, "notes_on_the_results": {"notes": ["Every transition is moved up by 0.40 eV, which makes the least direct gap 1.21 eV, as in HSE06. The band gap in HSE06 is 1.10 eV, and without phonons nothing is absorbed between the two.", "The transition across r²SCAN+rVV10's least direct gap, at a point near k = (0, 0.36, 0), is weak: its Kane energy 2|p|²/m is 0.01 eV, as a mean over polarisations. No transition at that point up to 3.0 eV higher has a mean Kane energy of 1 eV.", "Some polarisation reaches 1 per μm at 1.24 eV, and at 1.34 eV all of them do, a spread of 0.09 eV. The first polarisation lies at 29° from c and the last at 55° from a, 86° apart.", "Up to 8 eV, the mean ε₂, smoothed by 0.1 eV, has peaks of 7.9 at 1.8 eV and 7.2 at 2.3 eV.", "Light of 589 nm lies above the direct gap, so the index there is the real part of a complex one, which we haven't tested and which can change fast with the wavelength. The mean index doesn't rise from 656 nm to 486, where it is 2.48 and 2.03, so it has no Abbe number.", "Sunlight (AM1.5G) offers 44.2 mA/cm² above the band gap of 1.10 eV, of which a film 500 nm thick on a mirror, with no reflection at its front, absorbs 37.5 by direct transitions. With only the radiative loss of a perfect absorber with that gap, a film's efficiency would be 27.7%.", "The remaining notes are on the crystal's structure and ground state.", "The crystal's strongest bonds, judged by their lengths, formed layers before its relaxation, and now form a three-dimensional network."]}, "run_times": {"this_property": ["Our DFT code, HSE06 single point with band energies (10 atoms, 81 k-points, bands at 10 k-points): 5.1 min on 16 vCPUs (Intel Xeon).", "Our DFT code, r²SCAN+rVV10 single point with independent-particle optics (10 atoms, 108 k-points, 117 bands, k·p interpolation between the k-points): 2.2 min on 4 vCPUs (Intel Xeon).", "Our DFT code, r²SCAN+rVV10 single point with independent-particle optics (10 atoms, 108 k-points, 1 k-point for the optics, 37 empty bands): 64 s on 4 vCPUs (Intel Xeon).", "Together these used 95 vCPU-minutes."]}}